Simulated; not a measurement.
{"material": "amorphous Hf₅₄Si₃₆Al₁₀ oxide", "family": "amorphous high-κ oxides", "design": {"base": "Hf", "second": "Al", "second_percent": 10, "third": "Si", "third_percent": 36, "fourth": null, "fourth_percent": 0, "nitrogen": 0}, "nominal_atomic_percent": {"Al": 3.39, "Hf": 18.31, "O": 66.1, "Si": 12.2}, "method": "One cell of this glass, which learned potentials quenched from the melt and DFT then relaxed. One cell's values scatter about the glass's. Springs kept the hot anions from pairing. So fast a quench leaves more disorder than a real glass has, and the composition may really crystallise or unmix. VASP then calculated the cells in r²SCAN+rVV10 at one k-point, without spin. A cell counts as relaxed if no force is over 0.15 eV/Å. A learned potential proposes how the ions follow a strain or a field, and directions in which it slides are pinned. That can leave one cell's modulus a fifth too high. The moduli are Voigt's averages, an upper bound. Neighbours are counted within 1.32 times the cation's usual distance to its three nearest anions, and their means are over the cations. The mean bond length averages each kind of bond's median. The formation energy is from the elements' crystals and molecules, whose runs had their own cutoff and k-meshes, with no correction. The electrons' responses are plain r²SCAN's. The spectrum is of independent electrons on a finer mesh, with the empty bands raised by HSE06's shift. Tauc's line is fitted where α is 30,000 to 200,000 per cm, and no gap is given where it ends well below the cells' lowest transitions. The index is at 633 nm, from ε∞ in a finite field, with that spectrum's dispersion.", "check_against_measurements": {"summary": "Against measurements on dense films and bulk glasses of oxides and oxynitrides, this method's mean error, and its root-mean-square error in a change, were: density 1% low and 5% (45 cases); Young's modulus 18% low and 21% (29 cases); index 1% high and 3% (34 cases); dielectric constant κ 3% low and 37% (76 cases); Tauc gap 13% low and 23% (31 cases, and 1 with no value). Over amorphous materials of all sorts, they were 1% high and 2% for 50 bond lengths, and 1% high and 13% for 53 coordination numbers. No formation energy or thermal conductivity was compared.", "properties": {"density": {"bar": "met", "least_change_taken_as_resolved": "12%"}, "Young's modulus": {"bar": "missed, with an error in a change of 21% (23% among films), against a bar of 11% and 64% for predicting no change", "least_change_taken_as_resolved": "26%"}, "refractive index": {"bar": "missed, with an error in a change of 4.1% among films, against a bar of 3.5% and 19% for predicting no change", "least_change_taken_as_resolved": "7%"}, "dielectric constant κ": {"bar": "missed, with an error in a change of 37% (45% among films), against a bar of 15% and 90% for predicting no change", "least_change_taken_as_resolved": "57%"}, "Tauc gap": {"bar": "missed, with an error in a change of 23%, against a bar of 9% and 39% for predicting no change", "least_change_taken_as_resolved": "26%"}, "mean bond length": {"bar": "missed, with an error in a change of 2.7% among films, against a bar of 2% and 22% for predicting no change", "least_change_taken_as_resolved": "4%"}, "mean coordination number": {"bar": "missed, with an error in a change of 13% (15% among films), against a bar of 10% and 69% for predicting no change", "least_change_taken_as_resolved": "17%"}}}, "atoms_in_the_cell": {"Al": 2, "Hf": 19, "O": 65, "Si": 12}, "density_g_per_cm3": 6.312, "youngs_modulus_gpa": 107.304, "mean_coordination": 5.242, "mean_bond_length_angstrom": 1.95, "formation_energy_ev_per_atom": -3.356, "bulk_modulus_gpa": 80.707, "shear_modulus_gpa": 41.968, "failures": [], "structure_from_the_learned_potential": {"cubic_cell_side_angstrom": 10.847, "positions_angstrom": {"Al": [[7.648, 0.708, 6.264], [4.514, 1.647, 6.668]], "Hf": [[10.449, 0.151, 8.804], [10.145, 9.467, 1.6], [8.64, 1.434, 0.778], [2.28, 10.458, 5.918], [0.71, 7.081, 4.396], [9.38, 5.272, 6.295], [0.762, 1.95, 2.103], [4.743, 8.609, 8.273], [2.091, 5.99, 7.943], [5.969, 3.615, 2.136], [4.428, 6.158, 0.026], [0.79, 3.57, 10.06], [5.296, 8.62, 5.011], [10.774, 8.247, 7.145], [7.694, 8.426, 7.896], [1.853, 8.778, 10.322], [4.223, 0.649, 3.286], [9.097, 4.483, 3.2], [2.7, 8.799, 2.435]], "O": [[8.856, 6.932, 7.356], [4.227, 3.352, 6.661], [9.792, 10.754, 10.673], [6.185, 7.358, 1.041], [3.197, 9.647, 4.205], [9.019, 1.196, 7.323], [6.07, 9.969, 0.096], [10.819, 3.002, 3.616], [6.182, 5.009, 0.157], [2.473, 1.358, 2.711], [7.385, 0.51, 1.996], [7.38, 1.242, 10.065], [10.803, 7.833, 0.318], [3.848, 6.931, 9.01], [1.527, 4.227, 8.336], [4.388, 5.329, 1.952], [1.063, 1.137, 5.224], [7.986, 3.092, 1.919], [6.011, 7.839, 6.878], [3.935, 9.191, 6.598], [10.154, 5.776, 2.007], [1.94, 3.37, 0.991], [6.323, 10.065, 8.441], [4.731, 0.992, 9.564], [0.59, 10.198, 7.198], [10.517, 3.201, 6.192], [1.229, 7.782, 8.67], [1.394, 9.784, 1.143], [5.489, 2.232, 3.346], [8.335, 8.794, 0.924], [6.72, 7.875, 9.584], [4.284, 4.758, 4.334], [2.333, 6.502, 3.32], [6.034, 10.283, 4.041], [0.449, 6.248, 6.712], [4.579, 7.412, 3.628], [6.154, 1.247, 6.826], [2.043, 3.67, 5.14], [10.352, 2.638, 0.545], [4.693, 2.693, 0.894], [3.132, 0.773, 7.6], [3.526, 9.709, 9.497], [10.164, 0.577, 2.195], [7.334, 5.426, 2.44], [8.852, 3.996, 7.786], [4.027, 10.068, 1.87], [7.122, 7.813, 4.569], [10.65, 2.237, 8.762], [9.769, 8.009, 5.216], [3.176, 5.763, 6.352], [2.635, 2.071, 9.943], [3.456, 4.566, 10.257], [8.004, 1.144, 4.614], [9.445, 9.251, 8.459], [7.98, 9.708, 6.144], [0.128, 5.389, 10.324], [8.631, 9.691, 3.531], [8.149, 4.59, 4.913], [3.789, 0.929, 5.24], [8.547, 6.248, 0.099], [3.058, 7.603, 0.691], [10.434, 5.434, 4.5], [1.448, 8.416, 5.723], [0.5, 8.493, 3.022], [1.486, 10.797, 9.554]], "Si": [[3.453, 4.308, 5.679], [0.769, 2.69, 5.068], [10.149, 6.334, 0.493], [7.198, 6.005, 0.936], [3.362, 3.112, 0.161], [8.386, 8.731, 4.829], [3.877, 5.977, 3.35], [3.117, 0.565, 9.236], [7.488, 0.105, 3.52], [9.68, 2.672, 7.513], [6.915, 8.621, 0.232], [6.147, 0.249, 9.736]]}}, "structure_relaxed_by_dft": {"cubic_cell_side_angstrom": 10.826, "positions_angstrom": {"Al": [[7.635, 0.688, 6.249], [4.5, 1.643, 6.655]], "Hf": [[10.418, 0.164, 8.788], [10.125, 9.456, 1.62], [8.636, 1.447, 0.779], [2.267, 10.438, 5.908], [0.697, 7.045, 4.386], [9.351, 5.265, 6.282], [0.771, 1.934, 2.093], [4.724, 8.588, 8.262], [2.076, 5.997, 7.906], [5.956, 3.618, 2.17], [4.428, 6.146, 0.003], [0.825, 3.562, 10.038], [5.255, 8.613, 4.996], [10.745, 8.249, 7.126], [7.67, 8.399, 7.896], [1.833, 8.768, 10.314], [4.235, 0.641, 3.278], [9.088, 4.474, 3.197], [2.708, 8.77, 2.437]], "O": [[8.856, 6.931, 7.349], [4.226, 3.35, 6.656], [9.796, 10.73, 10.663], [6.168, 7.341, 1.056], [3.239, 9.622, 4.201], [8.993, 1.194, 7.318], [6.053, 9.962, 0.1], [10.793, 2.992, 3.597], [6.173, 5.0, 0.148], [2.482, 1.347, 2.707], [7.369, 0.511, 1.978], [7.384, 1.246, 10.034], [10.786, 7.836, 0.312], [3.813, 6.905, 8.975], [1.523, 4.227, 8.298], [4.374, 5.312, 1.928], [1.044, 1.127, 5.195], [7.978, 3.087, 1.923], [5.996, 7.851, 6.855], [3.911, 9.185, 6.595], [10.137, 5.817, 2.034], [1.954, 3.366, 1.019], [6.324, 10.043, 8.432], [4.724, 1.003, 9.548], [0.59, 10.193, 7.187], [10.489, 3.192, 6.184], [1.207, 7.775, 8.647], [1.394, 9.781, 1.153], [5.507, 2.221, 3.374], [8.318, 8.776, 0.918], [6.658, 7.843, 9.572], [4.289, 4.734, 4.307], [2.313, 6.459, 3.306], [6.025, 10.266, 4.027], [0.447, 6.256, 6.664], [4.545, 7.399, 3.597], [6.135, 1.219, 6.802], [2.04, 3.661, 5.126], [10.351, 2.646, 0.54], [4.702, 2.672, 0.926], [3.114, 0.782, 7.586], [3.525, 9.693, 9.486], [10.118, 0.589, 2.198], [7.323, 5.417, 2.44], [8.829, 3.998, 7.788], [4.031, 10.042, 1.856], [7.074, 7.791, 4.541], [10.64, 2.245, 8.747], [9.732, 7.95, 5.184], [3.166, 5.768, 6.309], [2.625, 2.058, 9.953], [3.455, 4.539, 10.243], [8.013, 1.131, 4.605], [9.408, 9.255, 8.431], [7.972, 9.672, 6.126], [0.161, 5.381, 10.334], [8.61, 9.653, 3.509], [8.117, 4.578, 4.899], [3.771, 0.934, 5.227], [8.543, 6.231, 0.093], [3.062, 7.594, 0.682], [10.42, 5.382, 4.506], [1.437, 8.414, 5.697], [0.512, 8.482, 3.023], [1.482, 10.773, 9.54]], "Si": [[3.452, 4.296, 5.662], [0.759, 2.687, 5.05], [10.141, 6.334, 0.5], [7.191, 5.992, 0.933], [3.372, 3.095, 0.19], [8.353, 8.689, 4.81], [3.86, 5.954, 3.326], [3.109, 0.561, 9.224], [7.482, 0.105, 3.504], [9.655, 2.672, 7.509], [6.886, 8.607, 0.244], [6.141, 0.258, 9.716]]}}, "run_times": ["melt and quench on the learned potential PET-MAD-S 1.6 (with VASP's single points, to correct its pressure), 6 runs (98 to 101 atoms): 7,375 to 7,866 s each on 4 vCPUs (AMD EPYC).", "r²SCAN+rVV10 relaxation in VASP, 6 runs (98 to 101 atoms): 298 to 510 s each on 16 vCPUs (AMD EPYC).", "r²SCAN response to a field in VASP, 4 runs (100 to 101 atoms): 689 to 1,424 s each on 16 vCPUs (AMD EPYC, Intel Xeon).", "r²SCAN+rVV10 force constants in VASP, 4 runs (100 to 101 atoms): 426 to 854 s each on 16 vCPUs (AMD EPYC, Intel Xeon).", "r²SCAN+rVV10 elastic constants in VASP, 6 runs (98 to 101 atoms): 769 to 1,124 s each on 16 vCPUs (AMD EPYC, Intel Xeon).", "HSE06 levels in VASP, 4 runs (100 to 101 atoms): 171 to 276 s each on 16 vCPUs (AMD EPYC).", "r²SCAN optical spectrum in VASP, 4 runs (100 to 101 atoms): 449 to 787 s each on 16 vCPUs (AMD EPYC).", "r²SCAN response to a field in VASP (again, by damped steps, as the Born charges had missed their sum rule) (100 atoms): 2,669 s on 16 vCPUs (AMD EPYC)."]}